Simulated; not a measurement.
{"material": "W on InGaP₂(001)", "family": "semiconductors under one contact", "design": {"semiconductor": "InGaP2", "face": "(001)", "contact": "W"}, "name": "W on InGaP₂(001)", "semiconductor": "InGaP2", "semiconductor_face": "(001)", "contact": "W", "contact_structure": "bcc", "contact_space_group": "Im-3m", "spin": "none, so any magnetic order is left out", "terminating_element": null, "segregated_element": null, "method": "Periodic cells of alternating semiconductor and contact, each with two interfaces and its own orientation of the contact, which takes the strain. The learned potential PET-MAD chose each cell's endings and arrangement. Our DFT code then relaxed all but the semiconductor's middle in r²SCAN (PAW, 480 eV). A barrier joins r²SCAN's Fermi level to the bulk's HSE06 band edges through the electrostatic potential in that middle, with spin–orbit coupling in the valence edge. It and the interface energy are means of the cell's two interfaces. The interface energy is against the bulk semiconductor and the strained contact, whose strain energy is the learned potential's, at the chemical potentials given, which are in the middle of any range that is left free, and against the pure element for any added atoms. That with no reservoir has each cell at the potentials that favour it least, of those that the two crystals allow with the difference between the two mixed elements held as given. A relaxation has settled once its forces are under 0.12 eV/Å and the next step promises under 0.03 eV, or once they are under 0.35 eV/Å and two steps have gained under 0.03 eV.", "check_against_measurements": {"summary": "The calculated electron barriers were compared with 84 published values, for cleanly laid metals and a few silicides on 16 semiconductors, and their difference between two semiconductors under one contact was 0.42 eV off (root mean square), or 0.38 eV without two partly finished cases. Diamond, SiC, GaN and ZnO were then set aside, as their barriers had been 0.6 to 1.2 eV off in separate checks of changing the contact, and on the other eleven it was 0.30 eV off, against 0.58 eV for predicting none, with barriers that were 0.16 eV too low on average, and nearly 0.4 eV on ZnS, ZnTe and CdTe. The difference between two contacts on one III–V crystal was worse than predicting none, and so was that between two nitrides or other such compounds on Si or Ge. On Ge, counting a later comparison, six of the seven contacts that were calculated under 0.35 eV measure 0.49 to 0.60. The ordered alloys, InAs, GaSb, AlSb, AlP, BP, BAs, BeTe, CdSe, the polar faces of CdS, compound contacts on any of these but Si and Ge, hole barriers, interface energies and the effect of changing the face are unchecked.", "properties": {"electron barrier": {"bar": "missed, with an error in a change of 0.42 eV, against a bar of 0.40 and 1.50 for predicting no change, once two partly finished cases are counted", "least_change_taken_as_resolved": "0.45 eV"}}, "failed": {"a barrier's change between two contacts on one III–V crystal": "an error in a change of 0.22 eV, against a bar of 0.40 and 0.17 for predicting no change", "a barrier's change between two nitrides or other such compounds on Si or Ge": "an error in a change of 0.36 eV, against a bar of 0.40 and 0.26 for predicting no change"}}, "notes": ["with one cell, the barrier is that of the arrangement found, and another search could give a different one", "every interface is clean and at 0 K; the search lets the outer 3 to 4 Å of each crystal mix, which for a reactive metal can take up most or all of the contact, as that may be only 11 Å thick", "the search is short and can miss the lowest arrangement, and the barriers have no image lowering or band bending", "the k-mesh is shifted to leave out the zone's centre, so states at a band's very edge aren't sampled; a negative barrier means that the Fermi level lies in the band, and its size is rough", "VASP supplied the band edges' small steps from the k-mesh to the true extrema, and the spin–orbit shift", "the two mixed elements' chemical potentials differ as the energies of formation of InP and GaP do, or as nearly as the contact allows", "InGaP₂ is an ordered crystal, which stands for the alloy with equal parts"], "caution": "Some of these results are doubtful; see the notes after them.", "electron_barrier_eV": 0.81, "hole_barrier_eV": 0.92, "hse06_band_gap_eV": 1.73, "interface_energy_J_per_m2": 1.39, "interface_energy_with_no_reservoir_J_per_m2": 1.57, "values_are": "means over the cells", "cells_without_a_result": 0, "barrier_standard_error_eV": 0.18, "barrier_standard_error_is": "from the difference between a cell's two interfaces", "chemical_potentials_against_the_elements_eV": {"In": -0.35, "Ga": -0.64, "P": -0.35, "W": 0.0}, "cells": [{"contact_face": "(100)", "contact_strains_percent": [-0.2, -0.2], "area_angstrom2": 80.1, "formula": "Ga17In20P42W64", "electron_barrier_eV": 0.81, "hole_barrier_eV": 0.92, "interface_energy_J_per_m2": 1.39, "rough_electron_barriers_at_the_semiconductors_upper_and_lower_faces_from_the_field_in_its_middle_eV": [1.0, 0.63], "depth_of_the_deepest_atom_whose_bonding_differs_from_the_bulks_angstrom": 4.3, "k_mesh": [4, 4, 1], "largest_force_eV_per_angstrom": 0.091, "relaxation_settled": true, "thickest_mixed_layer_angstrom": 0.0, "contact_atoms": 64, "contact_atoms_over_3.6_angstrom_from_the_semiconductors": 35, "structure_from_the_learned_potential": {"lattice_angstrom": [[4.002, 8.004, 0.0], [-8.004, 4.002, 0.0], [-1.502, 3.025, 34.869]], "species": ["W", "W", "W", "W", "W", "W", "W", "W", "W", "W", "W", "W", "W", "W", "W", "W", "W", "W", "W", "W", "W", "W", "W", "W", "P", "P", "P", "P", "P", "P", "In", "In", "In", "In", "In", "P", "P", "P", "P", "P", "Ga", "Ga", "Ga", "Ga", "Ga", "P", "P", "P", "P", "P", "In", "In", "In", "In", "In", "P", "P", "P", "P", "P", "Ga", "Ga", "Ga", "Ga", "Ga", "P", "P", "P", "P", "P", "In", "In", "In", "In", "In", "P", "P", "P", "P", "P", "Ga", "Ga", "Ga", "Ga", "Ga", "P", "P", "P", "P", "P", "In", "In", "In", "In", "In", "P", "Ga", "Ga", "P", "P", "P", "P", "P", "W", "W", "W", "W", "W", "W", "W", "W", "W", "W", "W", "W", "W", "W", "W", "W", "W", "W", "W", "W", "W", "W", "W", "W", "W", "W", "W", "W", "W", "W", "W", "W", "W", "W", "W", "W", "W", "W", "W", "W"], "cartesian_positions_angstrom": [[0.003, 8.01, -16.079], [-1.998, 4.008, -16.064], [-4.997, 3.012, -16.064], [1.001, 5.004, -16.064], [-4.0, 10.011, -16.05], [-1.0, 1.016, -16.041], [-2.998, 7.001, -16.042], [-6.0, 6.009, -16.029], [-2.018, 9.004, -14.525], [2.023, 7.019, -14.526], [-7.002, 4.027, -14.489], [-4.007, 5.015, -14.493], [0.012, 3.003, -14.493], [-4.996, 7.994, -14.486], [-2.994, 2.005, -14.437], [-1.0, 6.012, -14.435], [0.003, 8.015, -12.988], [-5.073, 3.024, -12.956], [1.079, 4.997, -12.958], [-1.997, 4.012, -12.933], [-3.998, 10.012, -12.88], [-0.984, 1.014, -12.785], [-3.007, 7.004, -12.784], [-6.0, 6.013, -12.656], [-3.959, 4.859, -11.833], [-0.038, 3.162, -11.833], [-1.888, 8.963, -11.816], [1.895, 7.062, -11.817], [-7.008, 3.962, -11.695], [-4.986, 8.059, -11.689], [-2.004, 1.791, -10.219], [-1.998, 6.223, -10.215], [-6.005, 5.991, -9.762], [2.029, 5.605, -9.679], [-2.021, 10.418, -9.676], [-3.872, 2.042, -8.41], [-0.123, 5.972, -8.411], [-0.111, 2.002, -8.369], [-3.893, 6.011, -8.37], [-3.999, 10.01, -8.19], [-3.937, 4.037, -7.037], [-3.968, 7.949, -6.975], [-0.03, 0.065, -6.974], [-0.056, 3.979, -7.039], [0.003, 8.009, -7.093], [-5.975, 4.004, -5.744], [1.98, 4.0, -5.743], [1.966, 8.005, -5.72], [-1.997, 4.002, -5.691], [-1.96, 8.003, -5.721], [-2.001, 10.005, -4.164], [-6.003, 6.003, -4.164], [2.001, 6.003, -4.164], [-2.001, 2.001, -4.164], [-2.001, 6.003, -4.164], [0.0, 10.005, -2.616], [-4.002, 6.003, -2.616], [-4.002, 10.005, -2.616], [0.0, 2.001, -2.616], [0.0, 6.003, -2.616], [-4.002, 4.002, -1.308], [-4.002, 8.004, -1.308], [0.0, 0.0, -1.308], [0.0, 4.002, -1.308], [0.0, 8.004, -1.308], [-6.003, 4.002, 0.0], [2.001, 4.002, 0.0], [2.001, 8.004, 0.0], [-2.001, 4.002, 0.0], [-2.001, 8.004, 0.0], [-2.001, 10.005, 1.549], [-6.003, 6.003, 1.549], [2.001, 6.003, 1.549], [-2.001, 2.001, 1.549], [-2.001, 6.003, 1.549], [0.0, 10.005, 3.098], [-4.002, 6.003, 3.098], [-4.002, 10.005, 3.098], [0.0, 2.001, 3.098], [0.0, 6.003, 3.098], [-4.002, 4.002, 4.406], [-4.002, 8.004, 4.406], [0.0, 0.0, 4.406], [0.0, 4.002, 4.406], [0.0, 8.004, 4.406], [-6.019, 4.003, 5.667], [2.008, 4.014, 5.711], [1.989, 7.943, 5.73], [-2.012, 4.0, 5.802], [-1.966, 7.966, 5.731], [-6.554, 6.006, 7.123], [-1.399, 1.925, 7.188], [-2.003, 9.996, 7.214], [-1.593, 6.014, 7.376], [1.629, 5.958, 7.345], [-4.165, 9.011, 8.954], [-3.559, 6.774, 9.177], [-5.528, 3.041, 9.554], [-1.475, 0.987, 9.718], [-6.436, 5.998, 9.743], [0.566, 5.072, 9.785], [-2.502, 3.975, 9.822], [-0.553, 8.091, 9.829], [-1.46, 6.0, 10.812], [-0.452, 3.039, 10.851], [-5.503, 8.062, 10.875], [-4.479, 5.02, 10.902], [1.477, 7.068, 10.896], [-2.586, 9.016, 10.908], [-3.439, 2.004, 10.918], [-7.542, 4.103, 10.938], [-3.492, 7.036, 12.444], [-4.524, 10.055, 12.476], [-5.513, 3.006, 12.465], [-0.496, 8.01, 12.49], [0.504, 5.029, 12.513], [-6.493, 6.026, 12.51], [-2.48, 4.036, 12.513], [-1.493, 1.041, 12.524], [-1.504, 6.031, 14.051], [-0.496, 3.032, 14.055], [-3.507, 2.03, 14.054], [-4.497, 5.026, 14.055], [1.5, 7.031, 14.067], [-5.495, 8.031, 14.059], [-2.505, 9.03, 14.064], [-7.498, 4.026, 14.068], [-5.5, 3.028, 15.631], [-0.502, 8.032, 15.639], [-1.5, 1.028, 15.649], [-4.499, 10.03, 15.643], [-3.499, 7.029, 15.63], [-2.5, 4.03, 15.647], [0.502, 5.03, 15.655], [-6.498, 6.031, 15.642], [-7.5, 4.029, 17.228], [-2.5, 9.03, 17.243], [-3.501, 2.03, 17.226], [1.503, 7.029, 17.232], [-5.499, 8.03, 17.231], [-4.499, 5.032, 17.24], [-1.501, 6.032, 17.23], [-0.498, 3.032, 17.229]]}, "structure_relaxed_in_r2scan": {"lattice_angstrom": [[4.002, 8.004, 0.0], [-8.004, 4.002, 0.0], [-1.494, 2.988, 34.818]], "species": ["W", "W", "W", "W", "W", "W", "W", "W", "W", "W", "W", "W", "W", "W", "W", "W", "W", "W", "W", "W", "W", "W", "W", "W", "P", "P", "P", "P", "P", "P", "In", "In", "In", "In", "In", "P", "P", "P", "P", "P", "Ga", "Ga", "Ga", "Ga", "Ga", "P", "P", "P", "P", "P", "In", "In", "In", "In", "In", "P", "P", "P", "P", "P", "Ga", "Ga", "Ga", "Ga", "Ga", "P", "P", "P", "P", "P", "In", "In", "In", "In", "In", "P", "P", "P", "P", "P", "Ga", "Ga", "Ga", "Ga", "Ga", "P", "P", "P", "P", "P", "In", "In", "In", "In", "In", "P", "Ga", "Ga", "P", "P", "P", "P", "P", "W", "W", "W", "W", "W", "W", "W", "W", "W", "W", "W", "W", "W", "W", "W", "W", "W", "W", "W", "W", "W", "W", "W", "W", "W", "W", "W", "W", "W", "W", "W", "W", "W", "W", "W", "W", "W", "W", "W", "W"], "cartesian_positions_angstrom": [[0.003, 8.006, -16.111], [-1.998, 4.003, -16.097], [-4.995, 3.007, -16.08], [1.0, 5.0, -16.08], [-3.999, 10.007, -16.066], [-1.0, 1.01, -16.076], [-2.997, 6.998, -16.072], [-5.999, 6.003, -16.046], [-2.028, 9.012, -14.533], [2.034, 7.0, -14.532], [-7.008, 4.029, -14.478], [-4.011, 5.01, -14.5], [0.017, 2.996, -14.501], [-4.989, 7.978, -14.477], [-2.991, 2.006, -14.477], [-1.003, 6.0, -14.476], [0.003, 8.008, -13.088], [-5.066, 3.019, -12.943], [1.068, 4.988, -12.945], [-1.996, 4.006, -13.015], [-4.0, 10.008, -12.872], [-0.968, 1.001, -12.834], [-3.02, 7.007, -12.831], [-5.999, 6.007, -12.667], [-3.926, 4.863, -11.846], [-0.068, 3.144, -11.843], [-1.84, 8.936, -11.838], [1.85, 7.072, -11.847], [-7.01, 3.968, -11.677], [-4.985, 8.042, -11.68], [-1.837, 1.621, -10.118], [-2.16, 6.39, -10.114], [-6.001, 6.004, -9.792], [1.968, 5.571, -9.731], [-1.972, 10.426, -9.724], [-3.835, 2.001, -8.442], [-0.164, 6.009, -8.441], [-0.04, 1.993, -8.298], [-3.959, 6.014, -8.298], [-4.006, 10.006, -8.257], [-3.933, 3.986, -7.05], [-3.986, 7.991, -6.965], [-0.015, 0.016, -6.965], [-0.066, 4.021, -7.05], [0.002, 8.007, -7.096], [-5.967, 3.99, -5.737], [1.966, 4.015, -5.737], [1.968, 8.001, -5.717], [-2.0, 4.002, -5.691], [-1.966, 8.008, -5.717], [-2.001, 10.005, -4.164], [-6.003, 6.003, -4.164], [2.001, 6.003, -4.164], [-2.001, 2.001, -4.164], [-2.001, 6.003, -4.164], [0.0, 10.005, -2.616], [-4.002, 6.003, -2.616], [-4.002, 10.005, -2.616], [0.0, 2.001, -2.616], [0.0, 6.003, -2.616], [-4.002, 4.002, -1.308], [-4.002, 8.004, -1.308], [0.0, 0.0, -1.308], [0.0, 4.002, -1.308], [0.0, 8.004, -1.308], [-6.003, 4.002, 0.0], [2.001, 4.002, 0.0], [2.001, 8.004, 0.0], [-2.001, 4.002, 0.0], [-2.001, 8.004, 0.0], [-2.001, 10.005, 1.549], [-6.003, 6.003, 1.549], [2.001, 6.003, 1.549], [-2.001, 2.001, 1.549], [-2.001, 6.003, 1.549], [0.0, 10.005, 3.098], [-4.002, 6.003, 3.098], [-4.002, 10.005, 3.098], [0.0, 2.001, 3.098], [0.0, 6.003, 3.098], [-4.002, 4.002, 4.406], [-4.002, 8.004, 4.406], [0.0, 0.0, 4.406], [0.0, 4.002, 4.406], [0.0, 8.004, 4.406], [-6.02, 4.052, 5.66], [2.002, 4.072, 5.73], [1.994, 7.994, 5.746], [-2.015, 4.061, 5.786], [-1.962, 7.941, 5.735], [-6.594, 6.055, 7.124], [-1.458, 2.013, 7.212], [-1.968, 10.013, 7.151], [-1.583, 6.018, 7.472], [1.769, 6.04, 7.426], [-4.125, 8.994, 8.953], [-3.632, 6.746, 9.143], [-5.538, 3.014, 9.475], [-1.444, 0.881, 9.688], [-6.377, 5.94, 9.729], [0.567, 5.029, 9.693], [-2.548, 3.945, 9.761], [-0.566, 8.022, 9.791], [-1.473, 5.944, 10.732], [-0.487, 3.005, 10.82], [-5.511, 8.026, 10.856], [-4.452, 4.972, 10.907], [1.479, 6.99, 10.829], [-2.573, 8.976, 10.908], [-3.428, 1.947, 10.859], [-7.522, 4.032, 10.918], [-3.487, 6.997, 12.404], [-4.519, 10.005, 12.45], [-5.493, 2.958, 12.415], [-0.49, 7.958, 12.432], [0.505, 4.973, 12.438], [-6.502, 5.988, 12.445], [-2.469, 3.977, 12.441], [-1.489, 0.985, 12.453], [-1.494, 5.984, 13.999], [-0.488, 2.981, 14.011], [-3.491, 1.987, 14.009], [-4.49, 4.986, 14.019], [1.5, 6.993, 14.014], [-5.49, 7.994, 14.019], [-2.492, 8.992, 14.031], [-7.493, 3.984, 14.03], [-5.491, 2.987, 15.561], [-0.493, 7.994, 15.574], [-1.492, 0.987, 15.585], [-4.493, 9.99, 15.582], [-3.492, 6.987, 15.562], [-2.492, 3.986, 15.575], [0.507, 4.991, 15.579], [-6.488, 5.99, 15.574], [-7.489, 3.99, 17.174], [-2.493, 8.989, 17.184], [-3.496, 1.989, 17.173], [1.513, 6.991, 17.183], [-5.493, 7.989, 17.178], [-4.489, 4.994, 17.18], [-1.493, 5.993, 17.175], [-0.492, 2.99, 17.18]]}}], "notes_on_the_results": {"notes": ["in cell 1 the two interfaces together are rich in the semiconductor's anions, as the search could choose among a face's endings and add atoms; a real contact with fewer to draw on could have another barrier", "the search could add or remove atoms at the chemical potentials given, as if from a reservoir, and the interface energy includes what that gained; had the two crystals been their only source, with pure elements left over or the alloy's proportions shifted, the same cells would give 1.57 J/m², or less if those elements reacted in turn", "along (001) this ordered alloy is a stack of pure planes, and the search tried only three of each face's four endings, so which parent compound's layer meets the contact, and a surplus of up to a plane, may come from that limit or from only a slight preference"]}, "run_times": ["structure search with the learned potential PET-MAD, 4 runs (89 to 153 atoms): 482 to 831 s each on 16 vCPUs (AMD EPYC).", "r²SCAN relaxation in our DFT code (143 atoms): 233 s on 16 vCPUs (Intel Xeon).", "r²SCAN single point in our DFT code (143 atoms): 1,520 s on 16 vCPUs (AMD EPYC)."]}